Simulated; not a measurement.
{"formula": "Cs2CoCl4", "space_group": "Pnma", "property": "lattice thermal conductivity", "of": {"temperature_K": 300}, "method": {"name": "the phonons' Boltzmann equation with three-phonon, four-phonon and isotope scattering but none by spins, and wave-like tunnelling between branches, on forces from r²SCAN+U+rVV10", "program": "The DFT code, phono3py 4.13 and FourPhonon 1.3, with our own scripts for the force constants", "known_error": "In our tests near 300 K, some in PBEsol, crystals that were too anharmonic for this method or had imaginary modes came out at 0.3 to 4 times the measured value."}, "notes": ["The crystal is taken as perfectly ordered, and any mixing of its elements on one kind of site, as in a solid solution, would usually lower the conductivity, and greatly if their masses differ widely.", "The forces are those of the antiferromagnetic state that was calculated, at 0 K. Heat that the spins carry is left out, and so is their scattering of phonons. That scattering would lower the lattice's part, above all where the spins are disordered. In our test at 300 K, MnF₂, MnO and MnTe, and NiO and Fe₂O₃ with a U, came out at 0.7 to 1.4 times their measured conductivities, but Cr₂O₃ at 3.4 times.", "An element's sites are numbered in the order in which the structure lists them.", "Wavevectors q are in the reciprocal axes of the conventional cell.", "The remaining notes are on the crystal's structure and ground state.", "In our tests on five chlorides and bromides, the gap in r²SCAN with a U was up to 1.5 eV too narrow.", "r²SCAN+U+rVV10 can choose the wrong magnetic order, or give one to a crystal that really has none."], "caution": "Some of these results are doubtful; see the notes after them.", "structure": {"cell": {"a": 9.738, "b": 7.272, "c": 12.699}, "sites": [["Cs", "4c", 0.0234, 0.25, 0.17], ["Cs", "4c", 0.3603, 0.25, 0.8987], ["Co", "4c", 0.2635, 0.25, 0.5784], ["Cl", "4c", 0.1869, 0.25, 0.4098], ["Cl", "4c", 0.4949, 0.25, 0.6042], ["Cl", "8d", 0.172, -0.0035, 0.6535]], "relaxed_in": "r²SCAN+U+rVV10 (U = 2.3 eV on Co)", "starting_structure": "a calculated one from the Materials Project"}, "values": {"conductivity_W_per_m_K": null}, "ground_state": {"method": "r²SCAN+U+rVV10", "program": "dft", "energy_above_hull_meV_per_atom": 0, "magnetic_order": "antiferromagnetic", "kind_of_order_is_decided_in_this_method": false}, "notes_on_the_results": {"notes": ["The conductivity isn't settled, since at 300 K the calculated widths of its phonons are on average 16.1% of their frequencies, counting none as over 100%, and we trust this perturbation theory only up to 8%. Without four-phonon scattering, whose calculated rates are unsure once they are so high, the mean width would be 8.2%. The fitted force constants give no imaginary phonon.", "The solution itself came to 0.26 W/(m K), as a mean over directions. That and the figures below may be far off, and count as no values. In our tests, crystals that were too anharmonic mostly came out at 0.4 to 0.9 times their measured conductivities, but CuI at 4 times. The force constants were fitted to the forces in 50 randomly displaced supercells, with Born charges found by perturbation theory with PBEsol+U, on the crystal as relaxed in that, with a U of 3.32 eV on Co.", "By direction, the solution came to 0.27 W/(m K) along a, 0.27 along b and 0.22 along c.", "The heat capacity is 1.23 MJ/(m³ K). In displacements as large as classical thermal motion's, the cubic forces are 29% of the harmonic ones. The strongest bonds set that figure, which says little of a loosely held atom. Over all the modes, most of which carry little heat, the phonons' widths are on average 16.1% of their frequencies, and would be 8.2% without four-phonon scattering. Four-phonon collisions make 28% of the scattering of those that carry the heat.", "Half of the heat is carried by phonons below 21 cm⁻¹, and nine tenths below 64, in a spectrum that reaches 339 and whose widest gap runs from 155 to 283. Half is carried by free paths of over 5.5 nm, in modes that hold 0.46% of the heat capacity. Half is carried by phonons that are faster than 1.4 km/s, and half by those that live longer than 3.4 ps. These medians follow whichever modes still carry the heat, so more scattering can raise them.", "By frequency, in steps of 20 cm⁻¹ from zero, the shares of the heat are 48, 33, 9, 3, 3 and 1%, with 5% above 120. By branch, counted from the lowest at each wavevector, the first 6 carry 23, 29, 18, 3, 3 and 2%, and the other 78 together 24%.", "These are the 8 modes with the largest shares of the heat on this mesh of 175 wavevectors, each with its number of equivalent wavevectors, its frequency, speed and lifetime, and their joint share: branch 3 at q = (1/5, 0, 0), ×2, 21 cm⁻¹, 2.9 km/s, 5.4 ps, 4.3%; branch 2 at q = (0, 1/7, 0), ×2, 10 cm⁻¹, 1.5 km/s, 20 ps, 4.2%; branch 2 at q = (0, 0, 1/5), ×2, 7 cm⁻¹, 1.4 km/s, 32 ps, 4.0%; branch 1 at q = (0, 1/7, 1/5), ×4, 12 cm⁻¹, 1.4 km/s, 13 ps, 3.9%; branch 2 at q = (1/5, 0, 0), ×2, 10 cm⁻¹, 1.4 km/s, 18 ps, 3.7%; branch 1 at q = (1/5, 0, 0), ×2, 10 cm⁻¹, 1.4 km/s, 19 ps, 3.4%; branch 3 at q = (1/5, 0, 1/5), ×4, 24 cm⁻¹, 2.5 km/s, 3.4 ps, 3.1%; branch 3 at q = (0, 1/7, 0), ×2, 19 cm⁻¹, 2.6 km/s, 4.5 ps, 2.8%. The modes nearest Γ also stand for the longer waves that the mesh misses, so their shares, and those of the lowest frequencies, depend on the mesh. The four-phonon rates are sampled at random, so the lifetime and share of a mode that is scattered mostly that way can be far off.", "It would be 23% higher without four-phonon scattering, the same with one isotope of each element, and the same by relaxation times, which treat every collision as resisting the flow. Tunnelling between modes gives 56% of it, or 0.14 W/(m K), which is left out of the shares of the heat above. Our own correction for the longest sound waves, which phono3py's mesh samples poorly, gives 9% of the conductivity. In grains of 100 nm, whose walls scatter every phonon, it is 0.24 W/(m K), or 92% as much. That includes 0.14 W/(m K) of tunnelling, which was calculated again with the walls' scattering added to the modes' widths. Of the heat in those grains, tunnelling aside, half is carried below 21 cm⁻¹ and nine tenths below 70, and the lowest three branches carry 66%. With tunnelling, the conductivity within such a grain is 0.26 W/(m K) along a, 0.26 along b and 0.21 along c. Tunnelling isn't calculated again for the mean values without four-phonon scattering and with one isotope of each element, but is held at 0.14 W/(m K).", "By the fitted force constants, the lowest optical mode at Γ is 24 cm⁻¹, with 64% of its kinetic energy on Cs (45% on Cs2 and 19% on Cs1) and 30% on Cl (17% on Cl3); and the lowest mode of the waves that double the cell, at q = (0, 0, 1/2), is 16 cm⁻¹, moving the atoms mostly along b, with 52% of its kinetic energy on Cs (27% on Cs1 and 25% on Cs2), 34% on Cl (21% on Cl3) and 14% on Co. Under 40 cm⁻¹ the fit can be off by tens of cm⁻¹, and can hide a weak instability. A mode can be low because its atoms are heavy, so these shares needn't show which atom is held most loosely.", "At 300 K its phonons are strongly damped. Heat then also shifts their frequencies, which is left out, and can change the value by a third or more.", "A separate calculation of its harmonic spectrum, by frozen waves, found no imaginary mode at its own wavevectors.", "The remaining notes are on the crystal's structure and ground state.", "The magnetic order is undecided, since the lowest states are too close to rank with confidence.", "The gap depends on the order: in r²SCAN+U+rVV10 and on the same k-points, another state, with a net moment of 1.5 μB per formula unit, has a gap that is 0.06 eV narrower."]}, "run_times": {"this_property": ["Drawing of randomly displaced supercells: 2 s on 4 vCPUs (AMD EPYC).", "r²SCAN+U+rVV10 single point, 54 runs (spin-polarised): from 26 s (84 atoms, 1 k-point) to 2.0 min (140 atoms, 2 k-points) on 16 vCPUs (AMD EPYC), summing to 53 min.", "PBEsol+U single point, 2 runs (28 atoms, 12 k-points, spin-polarised): 35 to 43 s each on 4 vCPUs (AMD EPYC).", "PBEsol+U single point (28 atoms, 54 k-points, spin-polarised): 35 s on 16 vCPUs (AMD EPYC).", "PBEsol+U search for the lowest filling of the orbitals (28 atoms, 4 k-points, spin-polarised, light settings): 97 s on 4 vCPUs (AMD EPYC).", "PBEsol+U relaxation (28 atoms, 12 k-points, spin-polarised, 5 steps): 30 s on 16 vCPUs (AMD EPYC).", "PBEsol+U single point with band energies, 2 runs (28 atoms, 54 k-points, spin-polarised): 66 s (bands at 19 k-points) and 1.7 min (bands at 48 k-points) on 16 vCPUs (AMD EPYC).", "PBEsol+U DFPT permittivity and Born charges with their ground state (28 atoms, 24 k-points, further k-points of its own for the field's response, spin-polarised): 2.5 min on 16 vCPUs (AMD EPYC).", "phono3py and FourPhonon, phonon Boltzmann transport with three-phonon scattering and randomly sampled four-phonon processes, after a fit of force constants to given forces (28 atoms, 175 three-phonon q-points): 6.0 min on 16 vCPUs (AMD EPYC).", "Together these used 18 vCPU-hours."]}}